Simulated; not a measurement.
{"formula": "Pd2Si", "space_group": "P-62m", "property": "electron–phonon coupling and superconductivity", "method": {"name": "Harmonic phonons and their coupling to the electrons by linear response in r²SCAN, without spin–orbit coupling, and then the isotropic Eliashberg equations, with an assumed μ* of 0.13, the conventional value (arXiv:cond-mat/9604124), which we take at the phonons' root mean square energy", "program": "dft", "known_error": "In our tests on 39 superconductors it gave 0.3 to 5.5 times the measured transition temperature, and typically 1.3 times, on 20 its λ was typically 1.5 times the value inferred from experiment, and a few metals that hardly superconduct, or don't, got transitions of up to 12 K."}, "notes": ["The mesh of phonons stands for a supercell 18 Å wide. The electrons' smearing of 0.4 eV, with which the phonons were calculated, can hide a weak charge-density wave.", "A transition temperature of zero means that none was found down to 0.1 K."], "structure": {"cell": {"a": 6.463, "c": 3.51}, "sites": [["Pd", "3f", 0.3937, 0, 0], ["Pd", "3g", 0.7355, 0, 0.5], ["Si", "1a", 0, 0, 0], ["Si", "2d", "1/3", "2/3", 0.5]], "relaxed_in": "r²SCAN", "starting_structure": "a measured one from the Crystallography Open Database"}, "values": {"electron_phonon_coupling_lambda": 0.36, "lambda_by_the_element_that_moves": {"Pd": 0.29, "Si": 0.06}, "three_lowest_branches_share_of_lambda_percent": 50, "most_strongly_coupled_share_of_the_zone_that_gives_half_of_lambda_percent": 34, "superconducting_temperature_K": 0.0, "superconducting_temperature_at_other_mu_star_K": {"0.10": 0.18, "0.16": 0}, "superconducting_temperature_anisotropic_K": 0.0, "sommerfeld_coefficient_with_phonon_enhancement_mJ_per_K2_per_mol_of_formula_units": 1.8, "states_of_both_spins_at_fermi_level_per_eV_per_atom": 0.19, "plasma_energy_eV": 4.5, "root_mean_square_fermi_speed_1e6_m_per_s": 0.76, "coupling_weighted_logarithmic_mean_phonon_energy_meV": 9.2, "coupling_weighted_root_mean_square_phonon_energy_meV": 17, "lambda_times_mean_square_phonon_energy_meV2": 110, "phonon_energy_below_which_half_of_lambda_lies_meV": 8.5, "highest_phonon_energy_meV": 51}, "measured": ["Measured: Sommerfeld coefficient 0.553 mJ/(K²·mol of atoms) (low-temperature specific heat).", "Measured: plasma energy 2.8 eV (Drude fit to optical constants)."], "ground_state": {"method": "r²SCAN", "program": "dft", "energy_above_hull_meV_per_atom": 0, "magnetic_order": "none"}, "notes_on_the_results": {"notes": ["With an eighth of the points on the mesh for the Fermi surface, λ comes out 2% higher. The full mesh's density of states is within 3% of the converged one. There were 2 runs, in which the phonons' mesh, the k-points and the Fermi surface's mesh stood for supercells of the following widths. At 13, 39 and 90 Å, some phonons came out imaginary between the calculated wavevectors, and λ was 0.34. The run at 18, 35 and 105 Å gave this result. Since another run had very soft or imaginary phonons, the crystal may be nearly unstable, and the result is rougher than usual."]}, "run_times": {"this_property": ["r²SCAN single point, 2 runs (9 atoms): 5 s (112 k-points) and 14 s (896 k-points) on 4 vCPUs (AMD EPYC).", "r²SCAN relaxation (9 atoms, 396 k-points, 3 steps): 16 s on 4 vCPUs (AMD EPYC).", "r²SCAN DFPT electron–phonon coupling with its ground state, Boltzmann resistivity and Eliashberg equations, 2 runs (9 atoms): 73 min (432 k-points, 16-point q-mesh, 5,488-point fine k- and q-mesh) and 3.7 h (360 k-points, 45-point q-mesh, 9,720-point fine k- and q-mesh) on 60 vCPUs (Intel Xeon).", "Together these used 296 vCPU-hours."]}}